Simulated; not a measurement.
{"formula": "Cu2HgGeS4", "space_group": "Pmn2_1", "property": "point defect", "of": {"defect": "Cr on Cu's site"}, "method": {"name": "HSE06 supercell at one k-point, with the atoms held where r²SCAN left them after a search in PBEsol, and corrected for its size", "program": "VASP 6.6.1, with our DFT code for the band gap and the permittivities, and pydefect 0.10.1 for the correction", "known_error": "Twelve levels of V to Ni in five semiconductors, none an oxide or halide, lay 0.2 eV too near the valence band on average and up to 0.75."}, "notes": ["Charges from +3 to −3 were calculated, in a supercell of 64 atoms whose images lie 11.9 Å apart. There, at one mean-value k-point, away from Γ, VASP relaxed 42 defect structures with PBEsol, and then, with r²SCAN, the best at each charge that the defect held. A relaxation stops, often at its first step in the second functional, once it is predicted to gain under 4 meV more in the first or 8 meV in the second, and that gain is counted. One that runs out of steps may have up to 50 meV left. The size correction (after Kumagai and Oba) uses a static permittivity of 11.6 to 15.2 by axis, from our DFT code's perturbation theory with r²SCAN. That functional gives this crystal a direct gap of only 0.36 eV, so the permittivity is a rough one, from a coarse k-mesh that avoids the points of high symmetry.", "Where Cr has a partly filled d or f shell, its levels are less sure, since its structures and spins come from semilocal functionals, and a hybrid too can misplace such a shell.", "Only the nearest neighbours are listed, so longer bonds may be left out.", "The remaining notes are on the crystal's structure and ground state.", "r²SCAN puts Cu's and Ag's filled d levels too high, so such a compound's gap is typically 0.6 to 1.1 eV too narrow, and can close."], "caution": "Some of these results are doubtful; see the notes after them.", "structure": {"cell": {"a": 7.704, "b": 6.544, "c": 6.316}, "sites": [["Cu", "4b", 0.2495, 0.1698, 0], ["Hg", "2a", 0, 0.3448, 0.4947], ["Ge", "2a", 0, 0.6776, 0.0033], ["S", "2a", 0, 0.3432, 0.091], ["S", "2a", 0, 0.7088, 0.6479], ["S", "4b", 0.2297, 0.8446, 0.1382]], "relaxed_in": "r²SCAN", "starting_structure": "a calculated one from the Materials Project"}, "values": {"host_band_gap_eV": 1.19, "stable_charges": [1, 0], "transition_levels": [{"charges": "+1/0", "above_valence_band_eV": 0.92, "below_conduction_band_eV": 0.27}]}, "ground_state": {"method": "r²SCAN", "program": "our DFT code", "energy_above_hull_meV_per_atom": 1, "magnetic_order": "none"}, "notes_on_the_results": {"notes": ["VASP then ran HSE06 on five of the defect's structures and on the perfect cell, with the atoms held. Those are the states that were stable in r²SCAN or might become so, with any other spin that lay lowest in PBEsol but that neither of the two could hold, and the hybrid hasn't tested any other charge. The valence-band top is the perfect cell's highest level, moved by r²SCAN's step from its k-point to the true top, and the gap of 1.2 eV is HSE06's by our DFT code. These values leave out spin–orbit coupling, which narrows the ground state's gap by 0.02 eV.", "As the Fermi level rises through the gap, the defect's charge goes from +1 to 0. (+1/0) lies 0.92 eV above the valence-band top and 0.27 eV below the conduction-band bottom. No negative state was found to be stable in the gap.", "Counting from the valence-band top, the study from r²SCAN's energies, in the same gap, has (+1/0) at 0.94 eV.", "At a charge of +1, with four unpaired electrons and 94% of the atoms' spin on one Cr, it has 4 S at 2.37 to 2.41 Å, where Cu had 4 S at 2.30 Å. At a charge of 0, with five unpaired electrons and 91% of the atoms' spin on one Cr, it has 4 S at 2.39 to 2.42 Å, where Cu had 4 S at 2.30 Å.", "In HSE06 some of the charge is in a band at a charge of −1 and −3, so those are left out.", "Another form of this crystal is 2 meV per atom lower, so this one may be unstable to a distortion that this supercell can't hold."]}, "run_times": {"this_property": ["Our DFT code, r²SCAN single point (16 atoms, 36 k-points): 14 s on 4 vCPUs (AMD EPYC).", "Our DFT code, HSE06 single point with band energies (16 atoms, 54 k-points, bands at 1 k-point): 3.7 min on 16 vCPUs (AMD EPYC).", "Our DFT code, r²SCAN single point with band energies (16 atoms, 64 k-points, bands at 4 k-points): 24 s on 4 vCPUs (AMD EPYC).", "Our DFT code, r²SCAN DFPT permittivity and Born charges with their ground state (16 atoms, 36 k-points): 5.1 min on 16 vCPUs (AMD EPYC).", "Our DFT code, r²SCAN DFPT Γ-point phonons with their ground state (16 atoms, 36 k-points): 39 min on 16 vCPUs (AMD EPYC).", "pydefect, finite-size charge corrections, 51 runs: 2 to 3 s each on 4 vCPUs, summing to 1.8 min.", "Its runs, timed or not, include those on the perfect crystal, and the semilocal search for the defect's structures."]}}